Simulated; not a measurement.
{"formula": "NbRuPd", "space_group": "C2/m", "property": "Mössbauer parameters", "of": {"nucleus": "99Ru"}, "method": {"name": "r²SCAN", "program": "dft", "known_error": "In our tests its isomer shifts missed 11 measured ones by 0.06 mm/s on average, of a range of 1.9."}, "notes": ["The parameters are for atoms at rest. Velocities are for the γ ray of 89.4 keV. The coupling is eQVzz, for the excited level's tabulated quadrupole moment Q of +231 mb (Stone, IAEA, INDC(NDS)-0833, 2021).", "The isomer shift is against Ru metal, from the density at the nucleus by a straight line that is fitted to the measured shifts of 11 sites. Four of those are complex ions, which we calculated in salts of our own choice. We haven't compared this nucleus's calculated couplings with measured ones."], "values": {"sites": {"Ru": {"isomer_shift_mm_per_s": -0.06, "quadrupole_coupling_mm_per_s": 0.69, "Vzz_1e21_V_per_m2": 8.89, "asymmetry": 0.05, "Vzz_axis": "towards a neighbouring Nb"}}}, "structure": {"cell": {"a": 8.529, "b": 4.132, "c": 5.346, "beta": 101.7}, "sites": [["Nb", "4i", 0.3409, 0, 0.1988], ["Ru", "4i", 0.3258, 0, 0.7007], ["Pd", "2a", 0, 0, 0], ["Pd", "2c", 0, 0, 0.5]], "relaxed_in": "r²SCAN", "starting_structure": "a calculated one from the Alexandria database"}, "ground_state": {"method": "r²SCAN", "program": "dft", "energy_above_hull_meV_per_atom": 77, "magnetic_order": "none"}, "notes_on_the_results": {"notes": ["By Löwdin's projections, Ru's d orbitals hold 7.35 electrons, and dxy + dx²−y² − (dxz + dyz)/2 − dz² is +0.11, with z along the axis of Vzz. These counts move charge from anions to cations, so they compare only between sites with like neighbours, and to about 0.03 electron. A positive imbalance makes Vzz more positive, but uneven p orbitals, which aren't counted, often outweigh it."]}, "run_times": {"this_property": ["r²SCAN single point with electric field gradients, 2 runs (6 atoms): 26 s (2,160 k-points) and 51 s (4,500 k-points) on 16 vCPUs (Intel Xeon).", "r²SCAN single point (6 atoms, 972 k-points): 94 s on 4 vCPUs (Intel Xeon).", "Together these used 27 vCPU-minutes."]}}